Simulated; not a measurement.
{"what": "The least recoil energy that knocks O off a surface, as in sputtering and in the ion step of plasma atomic layer etching", "surface": "bare Ru(0001), then modified (added O: 1 in the cell, or 1.3 per nm²)", "kick": "It's given to the O atom, along the outward normal.", "series": "Other records change the material, its ending, the modifier, its coverage, the kicked atoms or the angle.", "method": "Born–Oppenheimer molecular dynamics in plane-wave PAW DFT, with r²SCAN in VASP, a cutoff of 400 eV and no dipole correction. It has a shifted 2×2 mesh, Gaussian smearing of 0.2 eV, whose free energy it follows, and the PAW files O and Ru.", "search": "The kicked atoms are given one common velocity, and the rest start still, at 0 K. Velocity Verlet moves them on VASP's forces, with no thermostat and a time step that keeps each move under about 0.1 Å. As bonds stretch, the electrons are solved again from spin-polarised starts, and a lower state is taken. A trial near the threshold then goes back to about where that state became the lower. The energy that it still gains is added to the outward motion of the kicked atoms and their ligands. A trial ends once the leading atom has turned back, or has come clear, with whatever it carries, by 2.5 Å more than the covalent radii's sum and at least 4 Å, or by 0.8 Å less once it's over the whole slab and pulled by under 0.2 eV/Å. One that does neither in 1.6 ps or 700 steps, or that nears the slab's next image, counts as not leaving. One that is clear counts as leaving if it has energy to spare. That is its kinetic energy along the normal, less the binding that remains and the numerical drift of the total energy, of which a hot molecule, or one with atoms that weren't kicked, is charged only its rise's share. The binding comes from the slab and the fragment calculated apart, each neutral and as it stands. Kicks are tried until one that takes it off and one that doesn't lie within 6%. That assumes that a stronger kick never does less, which can fail where the atom runs into others or can take them with it. Where that seemed likely, a weaker kick was tried too.", "limits": "This is one site and one direction, and counts only the first flight. What leaves is taken to be neutral, and the electrons stay in their lowest state that was found. Their total spin is free to change, which a real flight may be too quick for, and would then cost more. There are no vibrations, which would spread the threshold, and no spin–orbit coupling, which would lower it for a heavy open-shell atom. It isn't the ion energy at which sputtering begins, since an ion passes on only part of its energy, and that has to be turned outwards.", "check_against_measurements": "Three thresholds in r²SCAN were checked against electron-beam damage. A threshold's largest part is the energy to free an atom, which was checked by 24 elements' cohesive energies, without zero-point or spin–orbit terms. In r²SCAN those are a mean of 0.36 eV (6%) off, and the differences between elements 0.51 eV (25%), of which 94% have the right sign. The three thresholds meet the marks that were set beforehand, but those differences miss theirs, of 20%, so a comparison between elemental solids is rough. Its bonds to other elements weren't checked.", "slab": "Ru₆₀O, over 76 Å². The slab was cut from the bulk crystal, with 5 atomic layers. The lowest 2 are held at the bulk's places. The modified layer is the lowest, in r²SCAN+rVV10 in our DFT code, of those that learned potentials proposed after 7,012 trial structures. A plasma leaves a layer that is less ordered, and often thicker. Its lattice is r²SCAN+rVV10's, from our DFT code. Its free atoms were relaxed in r²SCAN in VASP, to a largest force of 0.03 eV/Å.", "threshold_in_r²SCAN": {"eV": 6.36, "between_eV": [6.208, 6.549], "found": "where the spare energy vanishes, by interpolation", "the_O_leaves_just_above_it_as": "O", "ratio_to_the_frozen_removal_energy": 1.03}, "the_kicked_atoms": {"about": "In r²SCAN, before the kick. Bonds are judged by distance, up to 1.25 times the covalent radii's sum, but none is counted between a compound's cations, and only one for an H on a non-metal. Bader's charges scatter by about 0.1 e between like atoms.", "kicked_mass_Da": 16.0, "depth_of_the_O_under_the_highest_atom_Å": 0.0, "bonds_to_the_rest_Å": {"O–Ru": [1.99, 1.99, 2.0]}, "Bader_charges_e": {"the_kicked_O": -0.86, "mean_of_the_atoms_that_hold_it": {"Ru": 0.22}}}, "frozen_removal_energy": {"about": "The energy to take the kicked atoms far away with every atom frozen, theirs and the slab's, as single points on the r²SCAN structure. The slab and the free atoms are each neutral, and each the lowest that a few starting spins led to. The other methods start from r²SCAN's electronic states, and only rVV10 has long-range dispersion. Nothing relaxes, so it's more than a desorption energy.", "eV": {"r²SCAN": 6.18, "r²SCAN+rVV10": 6.3, "PBEsol": 6.89, "RPBE": 5.71}, "the_methods": "agree that it costs energy", "spread_eV": 1.18, "spread_%_of_r²SCAN's": 19.1, "moments_in_r²SCAN_μB": {"free O": 2, "the slab that is left": 0.0}}, "trials_in_r²SCAN": [{"kick_eV": 6.208, "outcome": "O comes clear, but would fall back", "after_fs": 102, "steps_calculated": 47, "highest_rise_Å": 2.52, "kinetic_energy_along_the_normal_eV": 0.0, "spare_eV": -0.16, "drift_of_the_total_energy_%_of_the_kick": -1.6}, {"kick_eV": 6.549, "outcome": "O leaves", "after_fs": 81, "steps_calculated": 42, "highest_rise_Å": 2.94, "kinetic_energy_along_the_normal_eV": 0.24, "binding_that_remains_eV": 0.15, "spare_eV": 0.19, "drift_of_the_total_energy_%_of_the_kick": -1.4}, {"kick_eV": 8.959, "outcome": "O leaves", "after_fs": 39, "steps_calculated": 32, "highest_rise_Å": 2.85, "kinetic_energy_along_the_normal_eV": 2.88, "binding_that_remains_eV": 0.16, "spare_eV": 2.66, "gained_by_changes_of_spin_state_eV": 0.34, "drift_of_the_total_energy_%_of_the_kick": 0.6}], "the_slowest_flight_that_left": {"about": "In r²SCAN, after the kick of 6.549 eV. The rise, the kinetic energy and the pull are along the normal, for the centre of mass of the kicked atoms with any ligands that hung on them, less any that have broken away. Their moment is that within the PAW spheres, which hold only part of it.", "columns": ["fs", "rise_Å", "kinetic_energy_eV", "the_cell's_potential_energy_eV", "pull_back_eV_per_Å", "moment_μB"], "rows": [[6.28, 0.54, 5.14, 1.42, 4.35, 0.0], [14.01, 1.06, 2.73, 3.78, 4.43, 0.0], [25.23, 1.58, 1.2, 5.09, 1.63, 1.12], [38.55, 2.02, 0.69, 5.56, 0.78, 1.29], [59.55, 2.54, 0.38, 5.81, 0.5, 1.41]], "hardest_pull_eV_per_Å": 4.7, "at_a_rise_of_Å": 0.8, "as_O_comes_clear": {"angle_from_the_normal_deg": 5, "kinetic_energy_of_its_sideways_motion_eV": 0.0, "kinetic_energy_of_the_slab_eV": 0.26, "largest_move_of_an_atom_of_the_slab_Å": 0.18}}, "least_energy_of_a_particle_that_could_give_the_kick": {"about": "By the kinematics of one elastic head-on collision, from the r²SCAN threshold. They hold only for one direct hit from behind the atom, as by an electron that has crossed a thin foil, and aren't thresholds for a plasma's ions.", "an_ion_eV": {"He": 9.94, "Ne": 6.45, "Ar": 7.79, "Kr": 11.8, "Xe": 16.4}, "an_electron_keV": 44.5}, "tests_of_the_method": {"The frozen removal energy in r²SCAN on a shifted 4×4 mesh": {"eV": 6.23, "difference_eV": 0.04, "difference_%": 0.7}}, "structure": {"about": "In Å, with atoms counted from 0.", "cell": [[9.343, 0.0, 0.0], [-4.671, 8.091, 0.0], [0.0, 0.0, 23.6]], "symbols": ["Ru", "Ru", "Ru", "Ru", "Ru", "Ru", "Ru", "Ru", "Ru", "Ru", "Ru", "Ru", "Ru", "Ru", "Ru", "Ru", "Ru", "Ru", "Ru", "Ru", "Ru", "Ru", "Ru", "Ru", "Ru", "Ru", "Ru", "Ru", "Ru", "Ru", "Ru", "Ru", "Ru", "Ru", "Ru", "Ru", "Ru", "Ru", "Ru", "Ru", "Ru", "Ru", "Ru", "Ru", "Ru", "Ru", "Ru", "Ru", "Ru", "Ru", "Ru", "Ru", "Ru", "Ru", "Ru", "Ru", "Ru", "Ru", "Ru", "Ru", "O"], "positions": [[-1.557, 5.394, 2.0], [3.114, 0.0, 2.0], [0.779, 1.348, 2.0], [0.779, 4.045, 2.0], [0.779, 6.742, 2.0], [3.114, 2.697, 2.0], [3.114, 5.394, 2.0], [7.786, 0.0, 2.0], [5.45, 1.348, 2.0], [5.45, 4.045, 2.0], [-3.893, 6.742, 2.0], [-1.557, 2.697, 2.0], [-0.779, 4.045, 4.126], [-0.779, 6.742, 4.126], [1.557, 0.0, 4.126], [1.557, 2.697, 4.126], [1.557, 5.394, 4.126], [3.893, 1.348, 4.126], [3.893, 4.045, 4.126], [3.893, 6.742, 4.126], [6.228, 0.0, 4.126], [6.228, 2.697, 4.126], [-3.114, 5.394, 4.126], [-0.779, 1.348, 4.126], [-1.557, 5.391, 6.253], [3.112, -0.004, 6.249], [0.773, 1.34, 6.241], [0.775, 4.033, 6.256], [0.774, 6.733, 6.241], [3.112, 2.69, 6.25], [3.114, 5.385, 6.259], [7.777, -0.009, 6.256], [5.445, 1.343, 6.25], [5.448, 4.042, 6.245], [-3.896, 6.741, 6.253], [-1.565, 2.692, 6.259], [-0.777, 4.054, 8.401], [-0.788, 6.757, 8.414], [1.574, -0.001, 8.415], [1.572, 2.705, 8.416], [1.564, 5.393, 8.396], [3.896, 1.353, 8.347], [3.885, 4.038, 8.415], [3.9, 6.748, 8.402], [6.228, 0.016, 8.416], [6.226, 2.687, 8.415], [-3.108, 5.405, 8.395], [-0.782, 1.354, 8.396], [-1.583, 5.425, 10.469], [3.056, -0.101, 10.535], [0.707, 1.334, 10.439], [0.816, 4.046, 10.466], [0.802, 6.673, 10.439], [3.06, 2.788, 10.527], [3.095, 5.361, 10.463], [7.767, 0.033, 10.466], [5.555, 1.347, 10.527], [5.488, 4.111, 10.445], [-3.853, 6.735, 10.469], [-1.577, 2.664, 10.463], [3.897, 1.356, 11.625]], "held_atoms": [0, 1, 2, 3, 4, 5, 6, 7, 8, 9, 10, 11, 12, 13, 14, 15, 16, 17, 18, 19, 20, 21, 22, 23], "kicked_atoms": [60], "direction_of_the_kick": [0, 0, 1], "moves_of_over_0.2_Å_by_the_end_of_the_trial_at_6.549_eV": {"O 60": [0.04, 0.07, 2.94]}}, "run_times": ["r²SCAN relaxation in VASP (61 atoms): 977 s on 32 vCPUs (AMD EPYC).", "single point in VASP (r²SCAN), 7 runs (60 to 61 atoms): 254 to 1,180 s each on 32 vCPUs (AMD EPYC, Intel Xeon).", "single points of a free atom or molecule in VASP, in several spin states (r²SCAN) (1 atoms): 37 s on 16 vCPUs (AMD EPYC).", "a leg of a r²SCAN trajectory in VASP, 12 runs (61 atoms): 3,545 to 11,080 s each on 32 vCPUs (AMD EPYC, Intel Xeon).", "single points in VASP (r²SCAN, r²SCAN+rVV10, PBEsol, RPBE), 2 runs (60 to 61 atoms): 436 to 483 s each on 32 vCPUs (AMD EPYC, Intel Xeon).", "single points of a free atom or molecule in VASP, in several spin states (r²SCAN, r²SCAN+rVV10, PBEsol, RPBE) (1 atoms): 45 s on 16 vCPUs (AMD EPYC).", "r²SCAN single point in VASP, with Bader's charges by critic2 (61 atoms): 266 s on 32 vCPUs (AMD EPYC)."]}